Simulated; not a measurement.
{"formula": "C3H14AgClN6OS3", "space_group": "P-1", "property": "band gap", "method": {"name": "HSE06, without phonons or spin–orbit coupling, but for the values that name the coupling", "program": "dft", "known_error": "In our tests on crystals of molecules or rare-gas atoms, HSE06's gap was 2 to 4.6 eV narrower than our G₀W₀'s and 3.8 narrower than one measured band gap, though 0.3 above one edge of absorption."}, "notes": ["Coordinates of k are in the reciprocal axes of the conventional cell."], "values": {"band_gap_eV": 4.11, "gap_type": "indirect, but nearly direct", "valence_top_at": "zone-boundary point k = (0.5, 0, 0)", "conduction_bottom_at": "zone-boundary point k = (0.5, 0, −0.5)", "least_direct_gap_eV": 4.12, "least_direct_gap_at": "zone-boundary point k = (0.5, 0, −0.5)", "band_gap_with_spin_orbit_eV": 4.1}, "structure": {"cell": {"a": 6.051, "b": 9.963, "c": 10.865, "alpha": 99.47, "beta": 91.95, "gamma": 103.15}, "sites": [["Ag", "2i", 0.1229, 0.0307, 0.3886], ["C", "2i", 0.0832, 0.6866, 0.4571], ["C", "2i", 0.1926, 0.1938, 0.1433], ["C", "2i", 0.3853, 0.8115, 0.2064], ["O", "2i", 0.4856, 0.5283, 0.6312], ["N", "2i", 0.1081, 0.5843, 0.3673], ["N", "2i", 0.1772, 0.314, 0.1087], ["N", "2i", 0.1904, 0.7947, 0.1385], ["N", "2i", 0.2169, 0.7194, 0.5616], ["N", "2i", 0.3938, 0.1611, 0.141], ["N", "2i", 0.4821, 0.2758, 0.8288], ["H", "2i", 0.0092, 0.5639, 0.2862], ["H", "2i", 0.0304, 0.3466, 0.1161], ["H", "2i", 0.0955, 0.8669, 0.1548], ["H", "2i", 0.148, 0.7177, 0.0625], ["H", "2i", 0.1851, 0.7903, 0.6331], ["H", "2i", 0.2374, 0.5344, 0.3726], ["H", "2i", 0.3156, 0.379, 0.0831], ["H", "2i", 0.3316, 0.6623, 0.5782], ["H", "2i", 0.3418, 0.2718, 0.7736], ["H", "2i", 0.3892, 0.4372, 0.592], ["H", "2i", 0.418, 0.0798, 0.1806], ["H", "2i", 0.4396, 0.538, 0.7169], ["H", "2i", 0.4717, 0.6476, 0.095], ["H", "2i", 0.4661, 0.7684, 0.8766], ["S", "2i", 0.0469, 0.915, 0.8159], ["S", "2i", 0.1295, 0.2271, 0.5665], ["S", "2i", 0.4705, 0.9399, 0.3357], ["Cl", "2i", 0.2592, 0.543, 0.8961]], "relaxed_in": "r²SCAN+rVV10", "starting_structure": "a measured one from the Crystallography Open Database"}, "ground_state": {"method": "r²SCAN+rVV10", "program": "dft", "energy_above_hull_meV_per_atom": 40, "band_gap_eV": 3.24, "magnetic_order": "none"}, "notes_on_the_results": {"notes": ["At their nearest, the two edges' k-points lie 0.29 Å⁻¹ apart.", "The gap with spin–orbit coupling is HSE06's, less the 0.01 eV that the coupling takes from the gap in r²SCAN on this structure."]}, "run_times": {"this_property": ["HSE06 single point with band energies (58 atoms, 12 k-points, bands at 6 k-points): 38 s on 32 vCPUs (Intel Xeon).", "r²SCAN single point, 2 runs (58 atoms): 11 s (16 k-points) and 32 s (72 k-points) on 16 vCPUs (Intel Xeon).", "r²SCAN single point with band energies, 2 runs (58 atoms, 16 k-points): 21 s (bands at 30 k-points) and 54 s (bands at 82 k-points) on 16 vCPUs (Intel Xeon).", "r²SCAN+SOC single point with band energies (58 atoms, 16 k-points, with a search for the band edges over many further k-points): 58 s on 16 vCPUs (Intel Xeon).", "Together these used 67 vCPU-minutes.", "Of these, the runs added for a study of the band edges with spin–orbit coupling (methods run: r²SCAN, r²SCAN+SOC) used 47 vCPU-minutes.", "A calculation may also rest on runs that weren't added for it."]}}